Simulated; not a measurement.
{"formula": "PbAs2Se4", "space_group": "R-3m", "property": "spin–orbit splittings at the band edges", "method": {"name": "r²SCAN with spin–orbit coupling", "program": "dft", "known_error": "In our tests on 11 semiconductors with no atom heavier than tellurium, r²SCAN's split-off energies were typically 5% under the measured ones (in Carrier and Wei, arXiv:cond-mat/0403409), while its gaps are usually too narrow, and its spin splittings have had only one test against measurement (Sakano et al., arXiv:1205.3005)."}, "notes": ["The bands, and so the gap, were made self-consistent with spin–orbit coupling, with no atom moved.", "The crystal has an inversion, which with time reversal keeps every level twofold, so no band's spins are split.", "Coordinates of k are in the reciprocal axes of the conventional cell."], "caution": "The crystal's structure or ground state is in some doubt; see the notes after the results.", "values": {"r²SCAN_gap_without_the_coupling_eV": 0.63, "r²SCAN_gap_with_the_coupling_eV": 0.54, "valence_top_at": "zone-boundary point k = (0, 0, 1.5)", "conduction_bottom_at": "zone-boundary point k = (0, 0, 1.5)", "valence_spin_splitting_meV": 0, "valence_spin_splitting_coefficient_α_eV_Å": 0, "conduction_spin_splitting_meV": 0, "conduction_spin_splitting_coefficient_α_eV_Å": 0}, "structure": {"cell": {"a": 3.906, "c": 38.948}, "sites": [["Pb", "3a", 0, 0, 0], ["As", "6c", 0, 0, 0.4282], ["Se", "6c", 0, 0, 0.1301], ["Se", "6c", 0, 0, 0.2823]], "relaxed_in": "r²SCAN+rVV10", "starting_structure": "a calculated one from the Alexandria database"}, "ground_state": {"method": "r²SCAN+rVV10", "program": "dft", "energy_above_hull_meV_per_atom": 70, "magnetic_order": "none"}, "notes_on_the_results": {"notes": ["Without the coupling, the conduction edge at the zone-boundary point k = (0, 0, 1.5) has three levels within 829 meV. With it, the second pair of levels there lies 783 meV higher than the first, and the third 1.08 eV higher. The closest fit to one threefold level has a split-off energy of 518 meV. That doesn't count as a value, since levels so far apart may be unrelated, and fit by chance.", "Without the coupling, the valence edge isn't a threefold level that lies clear of the other bands, so it gets no split-off energy.", "The remaining notes are on the crystal's structure and ground state.", "Spin–orbit coupling narrows the gap in r²SCAN+rVV10 little, if at all. In our tests on such compounds of Pb, Bi or Po, that gap was typically 20 to 30% narrower than HSE06's, which may itself be too wide."]}, "run_times": {"this_property": ["r²SCAN single point, 2 runs (7 atoms): 5 s (64 k-points) and 9 s (256 k-points) on 4 vCPUs (Intel Xeon).", "r²SCAN single point with band energies, 2 runs (7 atoms, 128 k-points): 8 s (bands at 14 k-points) and 18 s (bands at 89 k-points) on 4 vCPUs (Intel Xeon).", "r²SCAN+SOC single point with band energies (7 atoms, 100 k-points, with a search for the band edges over many further k-points): 14 s on 16 vCPUs (Intel Xeon).", "Together these used 6.4 vCPU-minutes."]}}